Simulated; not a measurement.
{"formula": "InVBr4", "space_group": "C2/m", "property": "electric field gradients and quadrupole couplings", "method": {"name": "r²SCAN+U+rVV10 (U = 1 eV on V)", "program": "dft", "known_error": "In our tests on 74 crystals, none a known magnet or with a U, 83 quadrupole couplings lay typically 10% from the measured ones, but small ones can be far off, and in four salts with nearly degenerate d orbitals Fe's Mössbauer splittings were mostly 1.6 to 3 times too large."}, "notes": ["The gradients are for atoms at rest. Vzz is the tensor's principal value of largest size. A coupling is the size of eQVzz/h, for the isotope's tabulated quadrupole moment Q (Stone, IAEA, INDC(NDS)-0833, 2021). A site's number counts its element's sites in the structure's order.", "Spin–orbit coupling is left out, which can move the gradients at and beside In. In our tests it moved some heavy elements' by next to nothing, and Bi's in Bi₂Se₃ by over half.", "The gradients are those of the magnetic state, whose order, uneven filling of the orbitals or slight distortion can give a site a gradient or an asymmetry that the structure's symmetry forbids. Where it makes a site's atoms differ, the largest is given. An NQR line leaves out the hyperfine field of that order, which would split it.", "The remaining notes are on the crystal's structure and ground state.", "r²SCAN+U+rVV10 can choose the wrong magnetic order, or give one to a crystal that really has none."], "caution": "Some of these results are doubtful; see the notes after them.", "structure": {"cell": {"a": 12.453, "b": 3.917, "c": 7.201, "beta": 102.18}, "sites": [["In", "2a", 0, 0, 0], ["V", "2d", 0, 0.5, 0.5], ["Br", "4i", 0.1185, 0, 0.3952], ["Br", "4i", 0.3714, 0, 0.1622]], "relaxed_in": "r²SCAN+U+rVV10 (U = 1 eV on V)", "starting_structure": "a calculated one from the Alexandria database"}, "values": {"sites": {"In": {"Vzz_1e21_V_per_m2": -3.91, "asymmetry": 0.49, "isotope": "115In", "quadrupole_coupling_size_MHz": 72.9, "highest_NQR_line_MHz": 11.9}, "V": {"Vzz_1e21_V_per_m2": 0.48, "asymmetry": 0.91, "isotope": "51V", "quadrupole_coupling_size_MHz": 0.598, "highest_NQR_line_MHz": 0.117}, "Br1": {"Vzz_1e21_V_per_m2": -8.21, "asymmetry": 0.13, "Vzz_axis": "at 56° to its shortest bond (to V)", "isotope": "79Br", "quadrupole_coupling_size_MHz": 61.3, "highest_NQR_line_MHz": 30.7}, "Br2": {"Vzz_1e21_V_per_m2": 7.26, "asymmetry": 0.0, "Vzz_axis": "at 52° to its shortest bond (to V)", "isotope": "79Br", "quadrupole_coupling_size_MHz": 54.2, "highest_NQR_line_MHz": 27.1}}}, "ground_state": {"method": "r²SCAN+U+rVV10", "program": "dft", "energy_above_hull_meV_per_atom": 91, "magnetic_order": "ferromagnetic", "kind_of_order_is_decided_in_this_method": false}, "notes_on_the_results": {"notes": ["By Löwdin's projections, Br1's p orbital along the axis of Vzz holds 1.85 electrons, and the two across it 1.77 each on average; Br2's p orbital along the axis of Vzz holds 1.74 electrons, and the two across it 1.80 each on average. These counts move charge from anions to cations, so they compare only between sites with like neighbours, and to about 0.03 electron. In our tests an imbalance of under 0.2 electron followed the gradient poorly.", "At In and V, a coarser mesh of k-points may change the gradient by up to a quarter, or by 0.04 × 10²¹ V/m² where it is small.", "Where the asymmetry is near 1, Vzz's sign and axis say little.", "The remaining notes are on the crystal's structure and ground state.", "The magnetic order is undecided, since the lowest states are too close to rank with confidence.", "The electrons with a U may settle in several states, and this is the lowest that a search found in this cell.", "The crystal comes out as a metal with its U, which suits insulators: a U favours moments, and an order of charges or orbitals that would open a gap can be missed."]}, "run_times": {"this_property": ["r²SCAN+U+rVV10 single point with electric field gradients, 2 runs (6 atoms, spin-polarised): 31 s (1,120 k-points) and 88 s (2,646 k-points) on 16 vCPUs (Intel Xeon).", "r²SCAN+U+rVV10 single point (6 atoms, 640 k-points, spin-polarised): 26 s on 16 vCPUs (Intel Xeon).", "Together these used 39 vCPU-minutes."]}}